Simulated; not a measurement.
{"formula": "TiNbC", "space_group": "P3m1", "property": "magnetic ground state among collinear orders", "method": {"name": "r²SCAN", "program": "dft", "known_error": "On metals with no moment on V to Ni or in an f shell in our tests, it told rightly whether a magnet has a net moment or is an antiferromagnet in 4 of 7, gave moments to 7 of 18 that have no magnetic order, and made weak magnets' moments several times too large. Its competing phases and elements may have used one too. Put on one zero, their energies agreed within 0.13 meV per atom in nine of ten, but about one magnetic run in fifty ended in another state."}, "notes": ["The moments are spins alone, and a site's is that within a sphere whose radius is about 0.4 of its atom's shortest bond."], "caution": "Some of these results are doubtful; see the notes after them.", "structure": {"cell": {"a": 3.086, "c": 4.945}, "sites": [["Ti", "1a", 0, 0, 0], ["Nb", "1b", "1/3", "2/3", 0.4928], ["C", "1c", "2/3", "1/3", 0.2359]], "relaxed_in": "r²SCAN", "starting_structure": "a calculated one from the Alexandria database"}, "values": {"magnetic_order": "ferromagnetic", "kind_of_order_is_decided_in_this_method": true, "net_moment_μB_per_formula_unit": 0.68, "magnetisation_T": 0.19, "site_moments_μB": {"Ti": 0.19, "Nb": 0.1}, "spin_polarisation_at_fermi_level_percent": -43, "list_of_orders": [{"order": "parallel spins", "energy_meV_per_magnetic_atom": 0}, {"order": "no moments", "energy_meV_per_magnetic_atom": 9.7}]}, "ground_state": {"method": "r²SCAN", "program": "dft", "energy_above_hull_meV_per_atom": 69}, "notes_on_the_results": {"notes": ["By their coarse meshes of k-points, the list's energies can be several meV off.", "The polarisation is averaged over about 0.1 eV, and is negative since it favours the minority spin.", "DFT often gives a metal weak moments that the real one lacks, so this one's may not be real.", "This is the lowest state found from five collinear starts. The list's distances and energies, per Ti or Nb atom, are from rougher runs with fewer k-points, on the structure relaxed from parallel spins. With the two compared states relaxed and with the full k-points, the best other state lies 9.1 meV per Ti or Nb atom higher."]}}